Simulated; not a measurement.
{"formula": "PtHg", "space_group": "P4/mmm", "property": "relaxed structure and ground state", "method": {"name": "LDA", "program": "dft", "in_general": "The crystal is relaxed with density functional theory in a plane-wave PAW code, using LDA, the local density approximation, with spin. DFT starts from a learned potential's guess (PET-MAD or PET-OMat) where that lies near the starting structure, and from the starting structure too where the guess goes far. A few collinear magnetic orders are tried wherever a moment survives, and the relaxation keeps the starting symmetry unless such an order lowers it. All this is at 0 K, for perfectly ordered crystals, without zero-point energy, spin–orbit coupling, a Hubbard U or long-range dispersion forces.", "caveats": ["Its PAW files were made for PBE, and in tests two programs' LDA formation energies typically differed by 0.01 eV per atom, and by 0.02 in oxides."]}, "values": {"volume_Å3_per_atom": 16.74, "density_g_per_cm3": 19.63, "formation_energy_eV_per_atom": -0.047, "band_gap_eV": 0.0, "magnetic_order": "none"}, "structure": {"cell": {"a": 2.952, "c": 3.841}, "sites": [["Pt", "1a", 0, 0, 0], ["Hg", "1d", 0.5, 0.5, 0.5]], "relaxed_in": "LDA", "starting_structure": "a measured one from the Crystallography Open Database", "before_relaxation": {"space_group": "P4/mmm", "cell": {"a": 2.971, "c": 3.825}, "sites": [["Pt", "1a", 0, 0, 0], ["Hg", "1d", 0.5, 0.5, 0.5]]}}, "measured": ["Measured at an unlisted temperature: a = 2.971 Å and c = 3.825 Å (Monatshefte für Chemie 84, 692, 1953; COD 1523215). The relaxed volume is 0.9% smaller."], "notes_on_the_results": {"notes": ["Relaxed PtHg: space group P4/mmm, 2 atoms in the primitive cell, 16.74 Å³ per atom, 19.63 g/cm³", "Neighbours: Pt has 8 Hg at 2.84 Å and 4 Pt at 2.95 Å [cuboctahedron]. Hg has 8 Pt at 2.84 Å and 4 Hg at 2.95 Å [cuboctahedron].", "Formation energy: −0.047 eV per atom, from fcc Pt (space group Fm-3m) and solid Hg (space group R-3m).", "Magnetism: no moments. No lower state came from starting with parallel spins.", "Band gap (LDA): none, so it is a metal. The density of states at the Fermi level, averaged over about 0.1 eV, is 0.26 per eV per atom."]}, "run_times": {"this_calculation": ["LDA single point, 4 runs (2 atoms): from 3 s (1,568 k-points, light settings) to 6 s (1,568 k-points, spin-polarised, light settings) on 4 vCPUs, summing to 20 s.", "LDA relaxation, 2 runs (2 atoms): 9 s (5,808 k-points, 6 steps) and 12 s (2,592 k-points, 5 steps) on 4 vCPUs.", "LDA single point with band energies (2 atoms, 1,280 k-points, bands at 520 k-points): 6 s on 4 vCPUs (Intel Xeon).", "Together these used 3.1 vCPU-minutes."]}}